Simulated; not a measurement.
{"formula": "Sc2Ru5ZnSi2", "space_group": "P4/mbm", "property": "orbital make-up of the electronic states", "method": {"name": "r²SCAN, with Löwdin's projections of the states", "program": "our DFT code", "known_error": "In our tests on 61 crystals, our DFT code and VASP agreed within 0.05 eV on a centre and 1 point on a share nine times in ten, but another choice of orbitals often changes a share by 10 to 60% of itself, and typically moves a centre by 0.1 eV, or by 0.3 for an early metal's d and 0.7 for a metal's p."}, "notes": ["Our DFT code projects the states on free atoms' orbitals, made orthogonal by Löwdin's method, and our own script averages over energy, so counts and shares are approximate.", "A shell's centre is the mean energy of the middle 80% of its filled states, over all its element's atoms, and its marks are the means around their 10% and 90% points. Its count includes its share of the bonds, so a formally empty shell has one too.", "In our tests against measurement (in arXiv:1505.05245 and arXiv:2007.11150), r²SCAN put the d states of Zn and Cd 1.6 to 3.2 eV too high.", "Energies are from the Fermi level, and states are counted down to −12 eV, or −17 for Sc 3d, Zn 3d and Si 3p. A shell may have gaps between its marks, so its centre is a mean and needn't be a level. Weight in a distant band can pull a mark far out, and the centre too.", "Densities of states are of both spins, and are converged to about 5%, except beside narrow peaks and in dips. Those at the Fermi level are averaged over about 0.1 eV, so beside a steep edge they take in its tail.", "The rest of the states lies in shells that aren't named, such as most elements' outer s, or in no orbital, as between the atoms. Most metals' empty p shells aren't projected on, so their neighbours' counts and shares take in part of that weight.", "The d shell of Sc is wide enough to take in part of the neighbours' states, so its weight in the filled states and at the Fermi level can be too high."], "caution": "The crystal's structure or ground state is in some doubt; see the notes after the results.", "structure": {"cell": {"a": 9.578, "c": 3.219}, "sites": [["Sc", "4g", 0.1702, 0.6702, 0], ["Ru", "2c", 0, 0.5, 0.5], ["Ru", "8j", 0.0681, 0.2029, 0.5], ["Zn", "2a", 0, 0, 0], ["Si", "4g", 0.3689, 0.8689, 0]], "relaxed_in": "r²SCAN", "starting_structure": "a calculated one from the Alexandria database"}, "values": {"filled_shells": {"Sc 3d": {"electrons_per_atom": 1.7, "centre_eV": -2.24, "lower_mark_eV": -5.3, "upper_mark_eV": -0.5}, "Ru 4d": {"electrons_per_atom": 7.6, "centre_eV": -2.37, "lower_mark_eV": -4.9, "upper_mark_eV": -0.6}, "Zn 3d": {"electrons_per_atom": 9.9, "centre_eV": -6.9, "lower_mark_eV": -7.1, "upper_mark_eV": -6.3}, "Si 3p": {"electrons_per_atom": 2.7, "centre_eV": -4.21, "lower_mark_eV": -6.1, "upper_mark_eV": -1.6}}, "states_at_the_fermi_level_per_eV_per_atom": 0.57, "mean_states_per_eV_per_atom_in_ranges_from_the_fermi_level": {"−1.5 to 0 eV": 0.99, "−0.3 to 0 eV": 0.55, "0 to 0.3 eV": 0.64, "0 to 1.5 eV": 0.39}, "shares_at_the_fermi_level_percent": {"Ru 4d": 71, "Sc 3d": 11, "Si 3p": 4, "Zn 3d": 1, "the rest": 13}, "states_at_the_fermi_level_per_eV_per_atom_of_its_element": {"Sc 3d": 0.33, "Ru 4d": 0.81, "Zn 3d": 0.037, "Si 3p": 0.12}}, "ground_state": {"method": "r²SCAN", "program": "our DFT code", "energy_above_hull_meV_per_atom": 28, "magnetic_order": "ferromagnetic", "kind_of_order_is_decided_in_this_method": false}, "notes_on_the_results": {"notes": ["Within 1.5 eV of the Fermi level the density of states, per eV and atom and averaged over about 0.1 eV, is highest (1.26) at −1.25 eV. Within 1.5 eV of the Fermi level it is lowest (0.15) at +1.00 eV.", "The remaining notes are on the crystal's structure and ground state.", "The magnetic order is undecided, since the lowest states are too close to rank with confidence. DFT often gives a metal weak moments that the real one lacks, so this one's may not be real.", "The ground state leaves out spin–orbit coupling, which is strong on Ru, and can change or remove the moments, and with them the order and any gap."]}, "run_times": {"this_property": ["Our DFT code, r²SCAN single point with density of states (20 atoms, 176 k-points, 980-point k-mesh for the density of states, spin-polarised): 3.1 min on 16 vCPUs (Intel Xeon)."]}}